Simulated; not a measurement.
{"material": "amorphous SiO₂/largely crystalline HfO₂ with an oxide layer of 75% Sn and 25% Y", "family": "dipole layers between amorphous silica and largely crystalline hafnia", "design": {"dopant": "Sn", "codopant": "Y", "share": 25}, "added_cations_1e14_per_cm2": {"Sn": 5.44, "Y": 1.81}, "method": "Learned potentials made this structure. NEP89 quenched the two films, and PET-MAD relaxed them, and then, with every mass set to 25 u, melted the middle of the stack at 5000 K, held it at 3200 K for 4.5 ps, cooled it to 1400 K in 9 ps and then to 100 K, and relaxed it. r²SCAN at 500 eV (PAW, Γ point, dipole correction) then relaxed it for up to 12 steps, towards 0.12 eV/Å. Atoms tagged 0 stayed where the potentials put them, and those tagged 2 moved as one body. The undoped stacks' and crystalline oxides' values were calculated beforehand in the DFT code, with the same PAW files. A threshold shift is the vacuum step of a blank, which is the same stack with a layer of HfO₂, less this stack's.", "check_against_measurements": "This method missed its check: for six elements, differences between mean shifts were 0.32 V off, where 0.25 was allowed and predicting no change gives 0.44. That supports a large change's direction, and not its size. The other quantities are unchecked. No measured shift was compared for Sn. Measured with Y alone, in other stacks: −0.14 V for 0.1 nm of its oxide, and −0.22 V for 0.7 nm (Zheng et al., IEEE Transactions on Electron Devices, 2022).", "limits": "There is no silicon channel, gate metal or fixed charge, and the layer was put at the interface by hand. The potentials have no explicit long-range electrostatics. PET-MAD's energies favour large dipoles more than r²SCAN's do, so it probably exaggerates differences between layers. The slab's free faces can set its gap. The melt's height is fixed by an assumed volume for each oxide, which the added thickness mostly repeats.", "note": "This is one small glass. Its step scatters from glass to glass by 0.6 to 1.2 V, depending on the layer, so only the mean of many is a prediction. A state's shares are as the DFT code divides it among the atoms, and another division would give other shares.", "zero_of_the_shifts": "The blank only adds HfO₂ to HfO₂, which should shift nothing, yet its vacuum step lies 0.26 ± 0.05 V from that of the stack with no layer, for an unknown cause. So the zero of these shifts is unsure by about that much, and those from the blank were mostly more negative than the measured ones. This layer's mean shift is negative from the blank and positive from the stack with no layer, so the calculation doesn't show which way it moves a threshold.", "threshold_shift_of_all_cells_V": {"mean": -0.056, "standard_error": 0.067, "cells": 123, "mean_from_the_stack_with_no_layer": 0.187}, "r2SCAN": {"vacuum_step_hafnia_less_silica_eV": -0.79, "slab_gap_eV": 3.499, "highest_filled_state_shares": {"Si": 0.0, "O": 0.95, "Hf": 0.03, "Sn": 0.01, "Y": 0.0}, "lowest_empty_state_shares": {"Si": 0.03, "O": 0.62, "Hf": 0.05, "Sn": 0.28, "Y": 0.01}, "threshold_shift_V": -0.683, "largest_force_left_eV_per_angstrom": 0.074, "dopants": {"Sn": {"effective_coordination_number": 4.91, "oxygen_bond_angstrom": 2.025, "share_of_its_oxygens_on_Si": 0.37, "share_of_its_oxygens_on_Hf": 0.56}, "Y": {"effective_coordination_number": 4.36, "oxygen_bond_angstrom": 2.211, "share_of_its_oxygens_on_Si": 0.5, "share_of_its_oxygens_on_Hf": 0.2}}, "Si_O_Si_bridges": 42, "oxygens_on_one_Si": 12, "O_O_bonds": 0}, "structure_from_the_learned_potentials": {"cell_angstrom": [10.5, 10.5, 29.0], "elements": "Si Si O O O O O Si O O Si O O O Si O O O Si O O Si Si O O O O Si O O O O Si O Si O Si O Si O O O O O Si O Si Si Si O O Si Si O O O O O O Si O O O O O Si O Si Si O Si O O O O Hf O Hf Hf Hf O O O O O O Hf Hf Hf O O O Hf Hf Hf O O O O O Hf O O O O Hf Hf O O Hf O Hf O O O Hf Hf O O O Hf Hf O O Hf O Hf Hf O Hf O Hf O O O O O O O O O O O O O O O Sn O O Sn O Y Sn O O O O O Sn Sn O O Y O Sn O", "tags": "00011101010000001100100100011011000111101101111110000000010110110001011022212212211211211212211211212222111122221212121212111122212211111111222211111111111111111111111", "positions_angstrom": [[7.484, 8.54, 6.058], [7.099, 0.85, 6.047], [1.597, 6.34, 5.716], [6.067, 1.055, 11.858], [5.836, 3.609, 11.766], [8.425, 10.302, 11.529], [4.735, 9.194, 8.725], [1.971, 9.123, 11.605], [6.748, 2.186, 5.18], [10.127, 1.763, 11.083], [2.865, 2.581, 6.183], [6.34, 3.605, 7.291], [8.898, 7.745, 6.105], [1.711, 3.65, 5.746], [1.023, 4.974, 6.357], [5.766, 0.5, 6.946], [1.468, 5.043, 12.732], [7.338, 7.531, 13.97], [5.43, 6.338, 5.822], [4.28, 2.982, 5.543], [7.74, 5.41, 11.786], [6.027, 9.98, 8.197], [9.657, 0.68, 7.877], [4.705, 7.726, 13.844], [5.428, 6.012, 7.437], [2.886, 7.628, 7.673], [1.308, 4.886, 7.959], [2.415, 5.595, 15.266], [1.116, 6.354, 10.366], [9.919, 5.189, 6.166], [6.671, 10.464, 9.604], [10.031, 6.862, 12.536], [6.574, 5.019, 8.073], [10.076, 2.051, 8.671], [5.82, 3.424, 5.75], [1.938, 3.056, 10.314], [6.83, 10.291, 11.232], [1.203, 4.563, 15.532], [0.966, 6.365, 12.012], [6.456, 7.503, 5.392], [4.46, 2.132, 10.022], [10.006, 4.486, 9.725], [7.07, 8.876, 7.606], [1.963, 7.655, 12.34], [7.067, 4.256, 10.946], [6.351, 4.91, 9.629], [6.132, 8.542, 13.619], [5.004, 2.232, 11.634], [9.808, 0.161, 10.787], [3.097, 2.569, 7.782], [2.08, 8.963, 5.586], [1.762, 10.338, 6.417], [2.645, 7.499, 6.068], [8.332, 1.097, 7.066], [2.472, 10.2, 7.861], [7.482, 9.965, 5.246], [10.321, 6.966, 8.116], [2.646, 8.946, 10.137], [4.007, 6.961, 5.379], [0.432, 5.681, 9.089], [2.733, 9.921, 12.824], [2.395, 1.121, 5.662], [9.618, 10.216, 9.194], [8.056, 3.079, 10.358], [0.201, 0.15, 6.746], [9.241, 6.435, 6.995], [7.943, 5.784, 7.686], [9.639, 2.91, 9.976], [3.154, 8.936, 8.594], [0.52, 9.792, 11.397], [3.074, 2.613, 9.386], [5.884, 4.93, 5.094], [5.624, 4.159, 21.89], [5.626, 7.66, 21.883], [8.152, 0.666, 22.084], [5.173, 7.651, 19.81], [8.149, 7.664, 22.081], [4.367, 0.659, 23.467], [5.438, 0.702, 19.781], [9.617, 4.162, 23.479], [2.897, 7.656, 22.074], [0.895, 9.002, 17.961], [1.473, 5.97, 20.254], [0.377, 0.672, 21.886], [9.586, 2.544, 19.718], [1.354, 1.054, 17.978], [4.369, 4.157, 23.472], [2.775, 2.434, 18.713], [7.664, 6.001, 18.236], [5.657, 2.411, 23.847], [9.476, 9.324, 20.039], [0.373, 4.16, 21.896], [9.618, 7.663, 23.468], [5.464, 4.092, 19.798], [8.161, 2.393, 18.341], [3.218, 2.405, 23.902], [6.847, 3.956, 18.348], [6.863, 2.288, 20.2], [0.409, 9.414, 23.83], [1.515, 4.027, 18.447], [1.786, 9.41, 22.363], [0.375, 7.658, 21.885], [2.901, 0.662, 22.076], [3.219, 9.407, 23.888], [6.064, 9.81, 14.642], [0.194, 7.679, 19.6], [10.495, 4.423, 19.732], [3.309, 9.656, 16.093], [8.468, 5.918, 23.9], [9.621, 0.663, 23.47], [5.628, 0.67, 21.888], [1.782, 2.41, 22.376], [6.566, 7.849, 18.363], [5.657, 9.41, 23.834], [4.301, 9.519, 19.877], [7.034, 5.912, 22.372], [7.987, 9.409, 18.652], [8.149, 4.163, 22.093], [1.592, 2.161, 20.285], [3.219, 5.912, 23.898], [2.743, 5.75, 18.531], [7.036, 9.414, 22.371], [1.598, 9.535, 20.2], [9.064, 7.784, 17.893], [0.191, 0.564, 19.743], [4.094, 4.004, 18.116], [4.366, 7.657, 23.462], [1.781, 5.907, 22.375], [8.47, 9.413, 23.899], [0.09, 7.785, 16.398], [0.408, 5.914, 23.846], [7.033, 2.413, 22.378], [4.233, 5.784, 19.96], [9.228, 4.509, 17.853], [3.387, 5.858, 16.573], [6.701, 0.622, 18.041], [4.277, 2.402, 20.098], [3.959, 0.776, 18.104], [6.806, 9.57, 20.266], [6.444, 5.717, 16.611], [8.47, 2.412, 23.906], [5.657, 5.911, 23.839], [0.409, 2.409, 23.849], [2.898, 4.158, 22.09], [1.836, 7.165, 15.05], [5.283, 2.634, 15.852], [3.506, 7.666, 18.512], [4.971, 4.513, 16.132], [6.238, 9.003, 12.028], [1.233, 1.823, 14.927], [2.809, 9.532, 18.296], [9.46, 6.366, 15.536], [5.215, 0.566, 16.11], [3.082, 8.673, 14.333], [9.294, 2.385, 16.486], [3.805, 2.186, 12.654], [10.311, 9.584, 15.603], [9.381, 6.081, 19.832], [6.719, 5.889, 20.093], [9.75, 4.329, 15.87], [8.516, 6.06, 13.48], [9.259, 0.491, 18.154], [3.561, 4.688, 14.497], [2.079, 3.09, 13.372], [0.945, 6.576, 17.865], [0.187, 0.894, 16.257], [8.769, 4.208, 14.186]]}, "structure_after_r2SCAN": {"cell_angstrom": [10.5, 10.5, 29.0], "elements": "Si Si O O O O O Si O O Si O O O Si O O O Si O O Si Si O O O O Si O O O O Si O Si O Si O Si O O O O O Si O Si Si Si O O Si Si O O O O O O Si O O O O O Si O Si Si O Si O O O O Hf O Hf Hf Hf O O O O O O Hf Hf Hf O O O Hf Hf Hf O O O O O Hf O O O O Hf Hf O O Hf O Hf O O O Hf Hf O O O Hf Hf O O Hf O Hf Hf O Hf O Hf O O O O O O O O O O O O O O O Sn O O Sn O Y Sn O O O O O Sn Sn O O Y O Sn O", "tags": "00011101010000001100100100011011000111101101111110000000010110110001011022212212211211211212211211212222111122221212121212111122212211111111222211111111111111111111111", "positions_angstrom": [[7.484, 8.54, 6.058], [7.099, 0.85, 6.047], [1.597, 6.34, 5.716], [6.056, 0.834, 11.86], [5.807, 3.398, 11.718], [8.477, 10.332, 11.521], [4.735, 9.194, 8.725], [2.029, 9.25, 11.548], [6.748, 2.186, 5.18], [10.118, 1.874, 11.081], [2.865, 2.581, 6.183], [6.34, 3.605, 7.291], [8.898, 7.745, 6.105], [1.711, 3.65, 5.746], [1.023, 4.974, 6.357], [5.766, 0.5, 6.946], [1.746, 5.241, 12.728], [7.475, 7.408, 13.663], [5.43, 6.338, 5.822], [4.28, 2.982, 5.543], [7.531, 5.384, 11.624], [6.027, 9.98, 8.197], [9.657, 0.68, 7.877], [4.781, 7.314, 13.266], [5.428, 6.012, 7.437], [2.886, 7.628, 7.673], [1.308, 4.886, 7.959], [2.45, 5.337, 14.407], [1.314, 6.27, 10.264], [9.919, 5.189, 6.166], [6.751, 10.522, 9.529], [10.031, 6.715, 12.192], [6.574, 5.019, 8.073], [10.076, 2.051, 8.671], [5.82, 3.424, 5.75], [2.075, 3.024, 10.36], [6.908, 10.192, 11.122], [1.363, 4.277, 15.026], [1.05, 6.422, 11.863], [6.456, 7.503, 5.392], [4.506, 1.939, 9.946], [10.023, 4.509, 9.751], [7.07, 8.876, 7.606], [1.9, 7.766, 12.201], [6.936, 4.149, 10.857], [6.183, 4.814, 9.582], [6.178, 8.213, 13.183], [5.004, 2.006, 11.584], [9.844, 0.249, 10.793], [3.097, 2.569, 7.782], [2.08, 8.963, 5.586], [1.762, 10.338, 6.417], [2.645, 7.499, 6.068], [8.332, 1.097, 7.066], [2.472, 10.2, 7.861], [7.482, 9.965, 5.246], [10.321, 6.966, 8.116], [2.595, 8.965, 10.078], [4.007, 6.961, 5.379], [0.446, 5.685, 9.064], [3.002, 9.85, 12.682], [2.395, 1.121, 5.662], [9.667, 10.24, 9.216], [7.989, 3.065, 10.207], [0.201, 0.15, 6.746], [9.241, 6.435, 6.995], [7.943, 5.784, 7.686], [9.582, 2.946, 9.929], [3.154, 8.936, 8.594], [0.633, 10.03, 11.43], [3.154, 2.54, 9.37], [5.884, 4.93, 5.094], [5.66, 3.944, 21.126], [5.662, 7.445, 21.12], [8.188, 0.451, 21.321], [5.212, 7.41, 19.048], [8.185, 7.449, 21.318], [4.403, 0.444, 22.704], [5.454, 0.499, 19.044], [9.653, 3.947, 22.716], [2.933, 7.442, 21.311], [0.914, 8.781, 17.222], [1.51, 5.756, 19.503], [0.413, 0.458, 21.122], [9.606, 2.28, 18.984], [1.356, 0.855, 17.228], [4.405, 3.943, 22.709], [2.791, 2.232, 17.977], [7.725, 5.785, 17.433], [5.693, 2.197, 23.084], [9.499, 9.119, 19.299], [0.409, 3.945, 21.133], [9.654, 7.448, 22.704], [5.479, 3.899, 19.04], [8.148, 2.193, 17.625], [3.254, 2.19, 23.138], [6.886, 3.783, 17.625], [6.887, 2.07, 19.441], [0.445, 9.199, 23.067], [1.552, 3.816, 17.734], [1.822, 9.195, 21.599], [0.411, 7.444, 21.122], [2.937, 0.448, 21.313], [3.255, 9.193, 23.125], [5.901, 9.458, 14.17], [0.204, 7.435, 18.883], [10.531, 4.193, 18.997], [3.384, 9.452, 15.616], [8.504, 5.703, 23.137], [9.657, 0.449, 22.707], [5.664, 0.455, 21.124], [1.818, 2.195, 21.612], [6.583, 7.607, 17.58], [5.693, 9.196, 23.071], [4.339, 9.297, 19.13], [7.07, 5.697, 21.609], [8.004, 9.169, 17.918], [8.185, 3.948, 21.33], [1.618, 1.94, 19.538], [3.255, 5.698, 23.135], [2.774, 5.543, 17.697], [7.072, 9.199, 21.608], [1.634, 9.333, 19.45], [9.09, 7.562, 17.192], [0.196, 0.364, 19.0], [4.127, 3.771, 17.312], [4.402, 7.442, 22.699], [1.817, 5.692, 21.612], [8.506, 9.198, 23.136], [0.133, 7.553, 15.715], [0.444, 5.7, 23.083], [7.069, 2.199, 21.614], [4.25, 5.548, 19.164], [9.289, 4.182, 17.167], [3.496, 5.693, 15.748], [6.724, 0.4, 17.321], [4.3, 2.218, 19.361], [3.981, 0.602, 17.42], [6.819, 9.327, 19.511], [6.6, 5.444, 15.755], [8.506, 2.197, 23.143], [5.693, 5.696, 23.076], [0.445, 2.194, 23.086], [2.934, 3.944, 21.326], [1.87, 6.987, 14.574], [5.618, 2.461, 15.182], [3.522, 7.449, 17.788], [5.03, 4.291, 15.385], [6.376, 8.757, 11.63], [0.986, 1.683, 14.281], [2.825, 9.318, 17.639], [9.472, 5.991, 15.072], [5.247, 0.451, 15.485], [3.302, 8.364, 13.987], [9.176, 2.094, 15.746], [3.737, 1.891, 12.501], [10.268, 9.321, 14.871], [9.404, 5.843, 19.095], [6.741, 5.701, 19.325], [9.934, 3.927, 15.229], [8.566, 5.863, 13.199], [9.285, 0.243, 17.39], [3.654, 4.304, 13.84], [1.934, 2.876, 12.788], [0.949, 6.346, 17.18], [0.069, 0.599, 15.605], [9.172, 3.964, 13.423]]}, "run_times": ["melt and quench of 2 cells with the learned potential PET-MAD, 64 runs (167 atoms): 2,192 to 5,399 s each on 4 vCPUs (AMD EPYC, Intel Xeon).", "r²SCAN relaxation, 127 runs (167 atoms): 117 to 1,279 s each on 16 vCPUs (AMD EPYC, Intel Xeon).", "HSE06 single point, 4 runs (167 atoms): 496 to 995 s each on 16 vCPUs (AMD EPYC, Intel Xeon)."]}